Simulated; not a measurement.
{"formula": "NbPt3", "space_group": "P2_1/m", "property": "relaxed structure and ground state", "method": {"name": "vdW-DF-cx", "program": "VASP 6.6.1", "in_general": "The crystal is relaxed with density functional theory in VASP, a plane-wave PAW code, using vdW-DF-cx, a nonlocal van der Waals functional, with spin. DFT starts from a learned potential's guess (PET-MAD or PET-OMat) where that lies near the starting structure, and from the starting structure too where the guess goes far. A few collinear magnetic orders are tried wherever a moment survives, and the relaxation keeps the starting symmetry unless such an order lowers it. All this is at 0 K, for perfectly ordered crystals, without zero-point energy, spin–orbit coupling or a Hubbard U. VASP gives the energies, forces and stresses, and our own optimiser moves the atoms and the cell, with the stress corrected for the finite cutoff."}, "values": {"volume_Å3_per_atom": 15.47, "density_g_per_cm3": 18.2, "formation_energy_eV_per_atom": -0.692, "band_gap_eV": 0.0, "magnetic_order": "none"}, "structure": {"cell": {"a": 4.88, "b": 5.549, "c": 9.302, "beta": 100.69}, "sites": [["Nb", "2e", 0.1202, 0.25, 0.3773], ["Nb", "2e", 0.2875, 0.25, 0.8727], ["Pt", "2e", 0.707, 0.25, 0.1278], ["Pt", "2e", 0.8901, 0.25, 0.6243], ["Pt", "4f", 0.2079, 0.0015, 0.123], ["Pt", "4f", 0.3804, 0.5008, 0.6259]], "relaxed_in": "vdW-DF-cx", "starting_structure": "a calculated one from the Materials Project", "before_relaxation": {"space_group": "P2_1/m", "cell": {"a": 4.908, "b": 5.582, "c": 9.37, "beta": 100.65}, "sites": [["Nb", "2e", 0.1201, 0.25, 0.3779], ["Nb", "2e", 0.2867, 0.25, 0.8724], ["Pt", "2e", 0.7069, 0.25, 0.1278], ["Pt", "2e", 0.8907, 0.25, 0.6246], ["Pt", "4f", 0.2083, 0.0016, 0.1228], ["Pt", "4f", 0.3809, 0.5009, 0.6259]]}}, "notes_on_the_results": {"notes": ["Relaxed NbPt₃: space group P2_1/m, 16 atoms in the primitive cell, 15.47 Å³ per atom, 18.20 g/cm³", "Neighbours: Nb1 has 12 Pt at 2.74 to 2.84 Å [anticuboctahedron]. Nb2 has 12 Pt at 2.73 to 2.83 Å [cuboctahedron]. Pt1 has 4 Nb (2 at 2.77, 1 at 2.78 and 1 at 2.83 Å) and 8 Pt (2 at 2.78, 2 at 2.79 and 4 at 2.81 Å) [cuboctahedron]. Pt2 has 4 Nb (1 at 2.73, 1 at 2.74 and 2 at 2.77 Å) and 8 Pt (2 at 2.77, 2 at 2.82 and 4 at 2.85 Å) [anticuboctahedron]. Pt3 has 8 Pt at 2.76 to 2.85 Å and 4 Nb at 2.79 to 2.84 Å [cuboctahedron]. Pt4 has 8 Pt at 2.77 to 2.85 Å and 4 Nb (2 at 2.79, 1 at 2.80 and 1 at 2.81 Å) [anticuboctahedron]. The shortest Nb–Nb distance is 3.91 Å.", "Formation energy: −0.692 eV per atom, from bcc Nb (space group Im-3m) and fcc Pt (space group Fm-3m).", "Magnetism: no moments. No lower state came from starting with parallel spins.", "Band gap (vdW-DF-cx): none, so it is a metal. The density of states at the Fermi level, averaged over about 0.1 eV, is 0.44 per eV per atom."]}, "run_times": {"this_calculation": ["VASP, vdW-DF-cx single point, 4 runs (16 atoms): from 2.1 min (108 k-points, light settings) to 4.1 min (192 k-points) on 32 vCPUs, summing to 12 min.", "The learned potential PET-OMat, finite-difference Hessian to precondition DFT's relaxation (16 atoms): 9 s on 4 vCPUs (AMD EPYC).", "VASP, vdW-DF-cx relaxation (16 atoms, 90 k-points, 3 steps): 7.2 min on 32 vCPUs (AMD EPYC).", "VASP, vdW-DF-cx single point with band energies (16 atoms, 192 k-points, bands at 168 k-points): 21 min on 32 vCPUs (AMD EPYC).", "Together these used 21 vCPU-hours."]}}